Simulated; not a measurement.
{"formula": "Ca4BiAsO", "space_group": "I4/mmm", "property": "random alloy", "of": {"alloy": "Ca4(Bi1-xAsx)2O", "x": 0.5}, "method": {"name": "r²SCAN+rVV10 on a special quasirandom cell of 105 atoms, at 0 K and without the entropy of mixing; the gap is HSE06's without spin–orbit coupling, self-consistent on one k-point, plus what a dense mesh adds in the end members, and with degenerate band edges averaged", "program": "The DFT code, and icet 4.0 for the arrangement", "known_error": "In our tests on 56 compounds of Tl, Pb or Bi, HSE06 without spin–orbit coupling missed the measured gap by 0.5 eV on average, and was usually too wide; in 15 alloys, mostly of tetrahedral semiconductors, its bowing was 0.2 eV off on average."}, "notes": ["A point with no name holds a band edge of an end member, and in the alloy may lie on a valley's slope.", "The distances are means over each shared site's 9 nearest atoms.", "Coordinates of k are in the reciprocal axes of the conventional cell."], "structure": {"cell": {"a": 4.607, "c": 16.006}, "sites": [["Ca", "4c", 0, 0.5, 0], ["Ca", "4e", 0, 0, 0.1689], [{"Bi": 0.5, "As": 0.5}, "4e", 0, 0, 0.3616], ["O", "2a", 0, 0, 0]], "relaxed_in": "r²SCAN+rVV10", "starting_structure": "one between the relaxed Ca4Bi2O and Ca4As2O, both begun in the structure of Ca4Bi2O, which is a calculated one from the Materials Project"}, "values": {"band_gap_eV": 1.64, "band_gap_with_spin_orbit_eV": 1.27, "gap_type": "indirect", "valence_top_at": "Γ", "conduction_bottom_at": "zone-boundary point k = (0, 0, 1)", "least_direct_gap_eV": 1.9, "gaps_to_the_conduction_edge_at_other_points_eV": {"near k = (0, 0, 0.48)": 1.8}, "bowing_at_this_x_eV": 0.14, "bowing_with_spin_orbit_eV": 0.43, "end_members_gaps_in_this_structure_eV": {"Ca4Bi2O": 1.42, "Ca4As2O": 1.93}, "mixing_energy_meV_per_atom": 12.0, "interaction_parameter_eV_per_shared_site": 0.168, "formation_energy_eV_per_atom": -1.855, "density_g_per_cm3": 4.5, "volume_Å3_per_atom": 24.27, "volume_above_vegards_law_percent": 0.4, "mean_nearest_neighbour_distances_Å": {"Ca–Bi": 3.28, "Ca–As": 3.17}}, "ground_state": {"method": "r²SCAN+rVV10", "program": "dft", "energy_above_hull_meV_per_atom": 12}, "notes_on_the_results": {"notes": ["The gap with spin–orbit coupling is HSE06's, less the 0.37 eV that the coupling takes from r²SCAN+rVV10's gap in this cell.", "The structure is the supercell's average, in Ca4Bi2O's symmetry, and the atoms lie up to 0.39 Å from its sites. A learned potential took the relaxation's first steps, and DFT finished it.", "The formation energy is relative to fcc Ca, rhombohedral Bi, grey As and O₂ molecules."]}, "run_times": {"this_property": ["r²SCAN+rVV10 single point, 3 runs (7 atoms): from 3 s (36 k-points) to 7 s (243 k-points) on 4 vCPUs, summing to 15 s.", "r²SCAN+rVV10 relaxation (7 atoms, 75 k-points, 4 steps): 7 s on 4 vCPUs (Intel Xeon 6975P-C).", "r²SCAN+rVV10 single point with band energies, 3 runs (7 atoms, 75 k-points): from 4 s (bands at 12 k-points) to 10 s (bands at 39 k-points) on 4 vCPUs, summing to 19 s.", "r²SCAN+rVV10+SOC single point with band energies, 2 runs (7 atoms, 36 k-points): 10 s (with a search for the band edges over many further k-points) and 11 s (bands at 10 k-points) on 4 vCPUs.", "The learned potential PET-MAD, first guess at the structure, which DFT may not use (7 atoms): 10 s on 4 vCPUs (AMD EPYC).", "r²SCAN+rVV10 single point, 4 runs (7 atoms): from 9 s (75 k-points, spin-polarised) to 17 s (120 k-points) on 4 vCPUs (Intel Xeon), summing to 51 s.", "r²SCAN+rVV10 relaxation (7 atoms, 75 k-points, 5 steps): 11 s on 4 vCPUs (Intel Xeon).", "r²SCAN+rVV10 relaxation (105 atoms, 2×2×2 k-mesh, 5 steps): 4.6 min on 16 vCPUs (Intel Xeon).", "r²SCAN+rVV10 single point with band energies, 8 runs (7 atoms): from 7 s (75 k-points, bands at 6 k-points) to 14 s (75 k-points, bands at 55 k-points) on 4 vCPUs (Intel Xeon), summing to 74 s.", "r²SCAN+rVV10 single point with band energies (105 atoms, 1 k-point, bands at 3 k-points): 77 s on 16 vCPUs (Intel Xeon).", "The learned potential PET-MAD, relaxations of the shaken end members, with the choice of their supercell (105 atoms): 57 s on 4 vCPUs (AMD EPYC).", "HSE06 single point with band energies, 4 runs (7 atoms, bands at 4 k-points): from 13 s (75 k-points) to 23 s (147 k-points) on 16 vCPUs (Intel Xeon), summing to 75 s.", "icet and the learned potential PET-MAD, search for a special quasirandom structure, and its relaxation to start DFT from (105 atoms): 81 s on 4 vCPUs (AMD EPYC).", "r²SCAN+rVV10+SOC single point with band energies, 2 runs (7 atoms, 15 k-points, bands at 4 k-points): 17 to 18 s each on 4 vCPUs (Intel Xeon).", "r²SCAN+rVV10+SOC single point with band energies (105 atoms, 1 k-point, bands at 2 k-points): 1.8 min on 16 vCPUs (AMD EPYC).", "HSE06 single point with unfolded bands (105 atoms, 1 k-point, bands at 3 k-points): 51 min on 32 vCPUs (Intel Xeon).", "Together these used 30 vCPU-hours.", "Of these, the runs added for a random alloy's supercell (methods run: r²SCAN+rVV10, a learned potential, HSE06, r²SCAN+rVV10+SOC) used 30 vCPU-hours.", "A calculation may also rest on runs that weren't added for it.", "Its runs, timed or not, include those on its pure end members."]}}